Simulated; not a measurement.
{"formula": "Mg2Pd8Si", "space_group": "Immm", "property": "plasma frequency and Fermi velocity", "method": {"name": "r²SCAN", "program": "The DFT code and BoltzTraP2 26.3.1", "known_error": "In our tests on 28 metals, its plasma frequencies missed the measured ones by 13% in the median and were mostly too high, most of all in the magnets Fe and FeSn, at 1.7 and 2.6 times the measured."}, "notes": ["BoltzTraP2 interpolated the bands from 598 irreducible k-points. The sums over the Fermi surface are at 300 K, without spin–orbit coupling. The plasma frequency is Drude's, unscreened. All electrons are taken to have one mean free path λ, which isn't calculated. Correlations that make electrons heavier are left out."], "values": {"plasma_frequency_eV": 4.41, "rms_fermi_velocity_1e5_m_per_s": 6.44, "resistivity_times_mean_free_path_1e-16_ohm_m2": 17.0, "lowest_plasma_frequency_eV": 4.06, "highest_plasma_frequency_eV": 4.76, "resistivity_times_mean_free_path_along_best_axis_1e-16_ohm_m2": 14.9, "resistivity_times_mean_free_path_along_worst_axis_1e-16_ohm_m2": 18.8}, "structure": {"cell": {"a": 4.44, "b": 5.694, "c": 13.321}, "sites": [["Mg", "4i", 0, 0, 0.1902], ["Pd", "4g", 0, 0.2487, 0], ["Pd", "4j", 0.5, 0, 0.318], ["Pd", "8l", 0, 0.2605, 0.3661], ["Si", "2c", 0.5, 0.5, 0]], "relaxed_in": "r²SCAN", "starting_structure": "a calculated one from the Alexandria database"}, "ground_state": {"method": "r²SCAN", "program": "dft", "energy_above_hull_meV_per_atom": 48, "magnetic_order": "none"}, "notes_on_the_results": {"notes": ["The plasma frequency is 4.76 eV along c, 4.38 along b and 4.06 along a, with a root mean square of 4.41. On their own k-mesh, these sums have 0.27 states per eV and atom at the Fermi level.", "The resistivity times λ is 14.9 × 10⁻¹⁶ Ω m² along c, 17.8 along b and 18.8 along a, with a harmonic mean of 17.0."]}, "run_times": {"this_property": ["r²SCAN single point with band energies, 5 runs (11 atoms, 243 k-points): from 7 s (bands at 93 k-points) to 32 s (bands at 320 k-points) on 16 vCPUs (AMD EPYC), summing to 83 s.", "BoltzTraP2, band interpolation and Boltzmann transport, 3 runs (11 atoms, 6 bands): from 8 s (221 irreducible k-points) to 12 s (93 irreducible k-points) on 4 vCPUs (AMD EPYC), summing to 31 s.", "Together these used 24 vCPU-minutes."]}}